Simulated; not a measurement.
{"formula": "WMoSe4", "space_group": "Cmm2", "property": "second-order optical susceptibility", "method": {"name": "r²SCAN perturbation theory to third order, for the electrons at low frequency with the ions held, on the structure from r²SCAN+rVV10", "program": "The DFT code, with our own scripts for the figures over directions", "known_error": "In our tests on CdTe, ZnGeP₂, GaAs and ZnO, whose gaps in r²SCAN are under 1.5 eV, the largest entries were 1.2, 1.2, 1.35 and 3.2 times those measured with infrared light (ZnO's by Zu et al., arXiv:2304.14532), and a smaller entry was far rougher."}, "notes": ["The response has local fields but no excitons, and keeps r²SCAN's own gap, which is about 1.2 eV on its k-mesh, though a mesh can miss the band edges.", "d is half of χ⁽²⁾, in Voigt's notation with x, y and z along a, b and c. Symmetry, and Kleinman's at low frequency, gives the entries that aren't listed, and all change sign in the inverted crystal.", "A powder's d is Kurtz and Perry's root mean square over orientations, which ignores phase matching. The largest d is a size, without its sign.", "The values leave out spin–orbit coupling."], "caution": "The crystal's structure or ground state is in some doubt; see the notes after the results.", "values": {"powder_d_pm_per_V": 6.89, "largest_d_with_pump_and_harmonic_polarised_alike_pm_per_V": 11.0, "light_polarised_for_that_d": "at θ = 58° from z and φ = 0° from x", "d_pm_per_V": {"d31": 10.5, "d33": -6.88, "d32": -2.44}, "refractive_indices_for_light_polarised": {"along a": 3.885, "along b": 2.473, "along c": 3.855}, "miller_ratio_pm_per_V": 0.005}, "structure": {"cell": {"a": 3.311, "b": 13.329, "c": 5.713}, "sites": [["W", "2a", 0, 0, 0], ["Mo", "2b", 0, 0.5, 0.4978], ["Se", "4e", 0, 0.1247, 0.3323], ["Se", "4e", 0, 0.3756, 0.8327]], "relaxed_in": "r²SCAN+rVV10", "starting_structure": "a calculated one from the Open Quantum Materials Database"}, "ground_state": {"method": "r²SCAN+rVV10", "program": "dft", "energy_above_hull_meV_per_atom": 6, "magnetic_order": "none"}, "notes_on_the_results": {"notes": ["Miller's ratio is the powder's d over the cube of the mean linear susceptibility. The run bounds its own numerical error at 0.22 pm/V in an entry of d.", "The remaining notes are on the crystal's structure and ground state.", "In a separate calculation of its elastic constants at 0 K, a strain lowered the structure's energy, so it came out mechanically unstable. These values are for it undistorted.", "Another structure of this formula, one from the Materials Project in space group P-6m2, lies 5 meV per atom below the crystal.", "At its size, the gap in r²SCAN+rVV10 is typically 20 to 40% too narrow, by our tests, and can be under half the real one."]}, "run_times": {"this_property": ["r²SCAN DFPT Raman tensors and χ⁽²⁾ with their ground state (6 atoms, 196 k-points, 847-point k-mesh for the density and further k-points of its own for the field's response): 2.7 min on 16 vCPUs (AMD EPYC)."]}}